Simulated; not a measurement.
{"formula": "C13H10FNO", "space_group": "P2_1", "property": "effective masses", "method": {"name": "r²SCAN+rVV10 without spin–orbit coupling or phonons, as the bare bands' conductivity masses, averaged over each edge's carriers at 300 K", "program": "The DFT code and BoltzTraP2 26.3.1", "known_error": "We have no test on crystals of molecules or on bands as narrow as its electrons', whose masses depend strongly on the functional, and whose real carriers often hop as small polarons."}, "notes": ["A carrier's mass is the harmonic mean over directions.", "The distance to the next band is the least at one k-point, among the states within 0.1 eV of the edge.", "Coordinates of k are in the reciprocal axes of the conventional cell.", "The remaining notes are on the crystal's structure and ground state.", "In a crystal of molecules, the gap in r²SCAN+rVV10 was typically 35 to 45% narrower than by G₀W₀ in our tests."], "values": {"electron_mass_mₑ": 5.4, "electron_masses_by_direction_mₑ": {"along a": 3.1, "along b": 5.6, "normal to the ab plane": 19}, "electron_density_of_states_mass_mₑ": 6.2, "effective_density_of_conduction_states_at_300_K_per_cm3": 3.8e+20, "conduction_bottom_at": "near k = (0.49, 0.37, −0.48)", "distance_to_the_next_conduction_band_eV": 0.0, "hole_mass_mₑ": 3.0, "hole_masses_by_direction_mₑ": {"along b": 1.1, "at 3° from the normal to the bc plane": 9.6, "at 3° from c": 34}, "hole_density_of_states_mass_mₑ": 3.5, "effective_density_of_valence_states_at_300_K_per_cm3": 1.6e+20, "valence_top_at": "Γ", "distance_to_the_next_valence_band_eV": 0.23}, "structure": {"cell": {"a": 5.447, "b": 6.122, "c": 14.561, "beta": 98.57}, "sites": [["C", "2a", -0.01, 0, 0.1751], ["C", "2a", 0.0332, 0.6927, 0.8756], ["C", "2a", 0.1424, 0.2474, 0.0677], ["C", "2a", 0.1825, 0.169, 0.4348], ["C", "2a", 0.1921, 0.8613, 0.1714], ["C", "2a", 0.1996, 0.3471, 0.3778], ["C", "2a", 0.3396, 0.1062, 0.0626], ["C", "2a", 0.3551, 0.0016, 0.4359], ["C", "2a", 0.3672, 0.9144, 0.1142], ["C", "2a", 0.3811, 0.3671, 0.3204], ["C", "2a", 0.4123, 0.5525, 0.2562], ["C", "2a", 0.4454, 0.6979, 0.6753], ["C", "2a", 0.457, 0.5169, 0.619], ["H", "2a", 0.0469, 0.6322, 0.2509], ["H", "2a", 0.0374, 0.1647, 0.4781], ["H", "2a", 0.1476, 0.4532, 0.782], ["H", "2a", 0.124, 0.3981, 0.0281], ["H", "2a", 0.1877, 0.8015, 0.8704], ["H", "2a", 0.3442, 0.8609, 0.4804], ["H", "2a", 0.3006, 0.7148, 0.7182], ["H", "2a", 0.3216, 0.387, 0.6186], ["H", "2a", 0.4771, 0.1451, 0.0185], ["H", "2a", 0.5236, 0.8082, 0.1114], ["O", "2a", 0.3841, 0.0867, 0.7681], ["N", "2a", 0.2065, 0.6735, 0.2272], ["F", "2a", 0.0328, 0.51, 0.3814]], "relaxed_in": "r²SCAN+rVV10", "starting_structure": "a measured one from the Crystallography Open Database"}, "ground_state": {"method": "r²SCAN+rVV10", "program": "dft", "energy_above_hull_meV_per_atom": 225, "magnetic_order": "none"}, "notes_on_the_results": {"notes": ["The remaining notes are on the crystal's structure and ground state.", "Its volume ends 8% smaller and its cell's c ends 6% shorter than in the measured structure from which it began. The calculation leaves out thermal and zero-point expansion."]}, "run_times": {"this_property": ["r²SCAN+rVV10 single point with band energies, 6 runs (52 atoms, 24 k-points): from 12 s (bands at 1 k-point) to 87 s (bands at 320 k-points) on 16 vCPUs, summing to 4.9 min.", "BoltzTraP2, band interpolation and Boltzmann transport (52 atoms, 4 bands, 480 irreducible k-points): 4 s on 4 vCPUs (AMD EPYC).", "Together these used 78 vCPU-minutes."]}}